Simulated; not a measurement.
{"formula": "AgGeCl3", "space_group": "R3c", "property": "relaxed structure and formation energy", "method": {"name": "r²SCAN+rVV10", "program": "dft"}, "notes": ["A learned potential took the relaxation's first steps, and DFT finished it. No distortion of lower symmetry was looked for, except any that an order of spins or orbitals brings, so the crystal may be unstable against one.", "The hull is built from a list of measured and predicted phases of these elements, in the same method. Most of those were relaxed by a learned potential and then loosely by DFT, which in a few left the potential's cell as it was.", "In our tests the cohesive energies of 22 transition metals missed by 0.4 eV per atom on average, and a compound carries its elements' errors in proportion.", "The formation energy is relative to fcc Ag, diamond Ge and Cl₂ molecules.", "Our list of phases has no other structure of this formula, so none was compared.", "r²SCAN+rVV10 puts Cu's and Ag's filled d levels too high, so such a compound's gap is typically 1 to 2 eV too narrow, and can close."], "values": {"formation_energy_eV_per_atom": -0.806, "energy_above_hull_meV_per_atom": 60, "cohesive_energy_eV_per_atom": 3.04, "band_gap_eV": 3.36, "gap_is_direct": false, "least_direct_gap_eV": 3.45, "density_g_per_cm3": 3.59, "volume_Å3_per_atom": 26.54, "magnetic_order": "none", "dimensions_of_bonding": 3, "is_polar": true, "nearest_neighbours_Å": {"Ge–Cl": 2.4, "Ag–Cl": 2.61}, "neighbours": {"Ag": "6 Cl (3 at 2.61 and 3 at 2.94 Å) [AgCl₆ octahedron, uneven bonds, angles 71 to 108°]", "Ge": "3 Cl at 2.40 Å [GeCl₃ trigonal pyramid]", "Cl": "1 Ge at 2.40 Å and 2 Ag at 2.61 and 2.94 Å"}, "shortest_distances_of_other_pairs_Å": {"Ag–Ge": 3.55}, "lowest_mixture_of_other_formulas": [{"formula": "GeCl4", "space_group": "P2_1/c", "share_of_atoms": 0.75, "formation_energy_eV_per_atom": -1.155, "structure_is_from": "the Materials Project"}, {"formula": "Ag", "share_of_atoms": 0.2}, {"formula": "Ge", "share_of_atoms": 0.05}], "energy_above_that_mixture_meV_per_atom": 60}, "structure": {"cell": {"a": 6.996, "c": 18.781}, "sites": [["Ag", "6a", 0, 0, 0], ["Ge", "6a", 0, 0, 0.1892], ["Cl", "18b", 0.021, 0.2919, 0.1162]], "relaxed_in": "r²SCAN+rVV10", "before_relaxation": {"source": "a calculated one from the Alexandria database", "space_group": "R3c", "cell": {"a": 7.119, "c": 20.05}, "sites": [["Ag", "6a", 0, 0, 0], ["Ge", "6a", 0, 0, 0.18], ["Cl", "18b", 0.0355, 0.2955, 0.112]]}}, "notes_on_the_results": {"notes": ["Through its 6 Cl, Ag shares a face with 1 Ge, and corners with 6 Ag (Ag–Cl–Ag 134°) and 3 Ge. Through its 3 Cl, Ge shares a face with 1 Ag, and corners with 3 Ag.", "No moments survive from a start with parallel spins.", "The band gap is indirect, from Γ to a point near k = (0, 0.23, 0.26). At their nearest, the two edges' k-points lie 0.25 Å⁻¹ apart. The least direct gap lies at a point near k = (0, 0.13, 0.13). Here k is in the reciprocal axes of the conventional cell."], "on_the_method": {"known_error": "On compounds with a large volume per atom in our tests, it missed measured formation enthalpies by 0.06 eV per atom and volumes by 1.7% on average. Its competing phases and elements may have used any of our builds. Put on one zero, their energies agreed within 0.13 meV per atom in nine of ten, but about one magnetic run in fifty ended in another state."}}, "run_times": {"relaxation_and_ground_state": ["The learned potential PET-MAD, first guess at the structure, which DFT may not use (10 atoms): 11 s on 4 vCPUs (Intel Xeon).", "r²SCAN+rVV10 single point (10 atoms, 50 k-points, spin-polarised): 19 s on 4 vCPUs (Intel Xeon).", "r²SCAN+rVV10 relaxation (10 atoms, 50 k-points, 9 steps): 36 s on 4 vCPUs (Intel Xeon).", "r²SCAN+rVV10 relaxation (10 atoms, 162 k-points, 2 steps): 12 s on 16 vCPUs (Intel Xeon).", "r²SCAN+rVV10 single point with band energies, 5 runs (10 atoms, 50 k-points): from 12 s (bands at 7 k-points) to 29 s (bands at 37 k-points) on 4 vCPUs (Intel Xeon), summing to 1.7 min.", "Together these used 14 vCPU-minutes."]}}